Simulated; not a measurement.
{"formula": "Zr2Pd9Zn", "space_group": "P4/mmm", "property": "relaxed structure and formation energy", "method": {"name": "r²SCAN", "program": "dft", "known_error": "On alloys and other crystals with few anions or none in our tests, it missed measured formation enthalpies by 0.05 eV per atom and volumes by 1.5% on average. Its competing phases and elements may have used any of our builds. Put on one zero, their energies agreed within 0.13 meV per atom in nine of ten, but about one magnetic run in fifty ended in another state."}, "notes": ["A learned potential took the relaxation's first steps, and DFT finished it. No distortion of lower symmetry was looked for, except any that an order of spins or orbitals brings, so the crystal may be unstable against one.", "The hull is built from a list of measured and predicted phases of these elements, in the same method. Most of those were relaxed by a learned potential and then loosely by DFT, which in a few left the potential's cell as it was.", "In our tests the cohesive energies of 22 transition metals missed by 0.4 eV per atom on average, and a compound carries its elements' errors in proportion.", "The states at the Fermi level are averaged over about 0.1 eV.", "A label such as Pd1 counts that element's sites, in the structure's order.", "The formation energy is relative to ω-Zr (lower in r²SCAN than its usual form), fcc Pd (ferromagnetic in r²SCAN, unlike the real metal; the moments lower that metal by about 10 meV per Pd atom) and hcp Zn.", "Our list of phases has no other structure of this formula, so none was compared."], "values": {"formation_energy_eV_per_atom": -0.7, "energy_above_hull_meV_per_atom": 2, "cohesive_energy_eV_per_atom": 4.85, "band_gap_eV": 0.0, "states_at_fermi_level_per_eV_per_atom": 0.42, "unenhanced_sommerfeld_coefficient_mJ_per_K2_per_mol_of_atoms": 1.0, "density_g_per_cm3": 10.73, "volume_Å3_per_atom": 15.55, "magnetic_order": "none", "dimensions_of_bonding": 3, "is_polar": false, "nearest_neighbours_Å": {"Pd–Pd": 2.76, "Pd–Zn": 2.76, "Zr–Pd": 2.76}, "neighbours": {"Zr": "12 Pd (4 at 2.76, 4 at 2.82 and 4 at 2.86 Å) [cuboctahedron]", "Pd1": "8 Pd at 2.76 Å and 4 Zn at 2.82 Å [cuboctahedron]", "Pd2": "8 Pd (4 at 2.80 and 4 at 2.82 Å) and 4 Zr at 2.86 Å [cuboctahedron]", "Pd3": "8 Pd (4 at 2.80 and 4 at 2.82 Å) and 4 Zr at 2.82 Å [cuboctahedron]", "Pd4": "2 Zr at 2.76 Å, 8 Pd (2 at 2.76 and 6 at 2.82 Å) and 2 Zn at 2.76 Å [cuboctahedron]", "Zn": "12 Pd (8 at 2.76 and 4 at 2.82 Å) [cuboctahedron]"}, "shortest_distances_of_other_pairs_Å": {"Zr–Zn": 3.81, "Zr–Zr": 3.99, "Zn–Zn": 3.99}, "lowest_mixture_of_other_formulas": [{"formula": "Zr3Pd12Zn", "space_group": "P4/mmm", "share_of_atoms": 0.8, "formation_energy_eV_per_atom": -0.741, "structure_is_from": "Alexandria"}, {"formula": "Pd2Zn", "space_group": "Pnma", "share_of_atoms": 0.1, "formation_energy_eV_per_atom": -0.48, "structure_is_from": "the Materials Project"}, {"formula": "ZrPd5", "space_group": "Cmmm", "share_of_atoms": 0.1, "formation_energy_eV_per_atom": -0.617, "structure_is_by_analogy": true}], "energy_above_that_mixture_meV_per_atom": 2}, "structure": {"cell": {"a": 3.987, "c": 11.738}, "sites": [["Zr", "2g", 0, 0, 0.3248], ["Pd", "1c", 0.5, 0.5, 0], ["Pd", "2e", 0, 0.5, 0.5], ["Pd", "2h", 0.5, 0.5, 0.3321], ["Pd", "4i", 0, 0.5, 0.1626], ["Zn", "1a", 0, 0, 0]], "relaxed_in": "r²SCAN", "before_relaxation": {"source": "a calculated one from the Alexandria database", "space_group": "P4/mmm", "cell": {"a": 4.023, "c": 11.845}, "sites": [["Zr", "2g", 0, 0, 0.3254], ["Pd", "1c", 0.5, 0.5, 0], ["Pd", "2e", 0, 0.5, 0.5], ["Pd", "2h", 0.5, 0.5, 0.3319], ["Pd", "4i", 0, 0.5, 0.1626], ["Zn", "1a", 0, 0, 0]]}}, "notes_on_the_results": {"notes": ["The relaxed crystal is itself among the listed phases, one from Alexandria.", "No lower state came from starting with parallel or opposed spins."]}, "run_times": {"relaxation_and_ground_state": ["The learned potential PET-MAD, first guess at the structure, which DFT may not use (12 atoms): 13 s on 4 vCPUs (AMD EPYC).", "r²SCAN single point, 9 runs (12 atoms): from 11 s (243 k-points, light settings) to 26 s (486 k-points) on 4 vCPUs (AMD EPYC), summing to 2.4 min.", "r²SCAN single point, 3 runs (24 atoms, spin-polarised, light settings): from 15 s (100 k-points) to 21 s (128 k-points) on 16 vCPUs (AMD EPYC), summing to 51 s.", "r²SCAN relaxation (12 atoms, 196 k-points, 5 steps): 11 s on 16 vCPUs (AMD EPYC).", "r²SCAN single point with band energies (12 atoms, 256 k-points, bands at 126 k-points): 15 s on 16 vCPUs (AMD EPYC).", "Together these used 31 vCPU-minutes."]}}